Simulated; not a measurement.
{"formula": "ZnSb2O6", "space_group": "P4_2/mnm", "property": "electric field gradients and quadrupole couplings", "method": {"name": "r²SCAN", "program": "dft", "known_error": "In our tests on 74 crystals, 83 quadrupole couplings of various elements lay typically 10% from the measured ones, and within 25% four times in five, though small ones can be far off."}, "notes": ["The gradients are for atoms at rest. Vzz is the tensor's principal value of largest size. A coupling is the size of eQVzz/h, for the isotope's tabulated quadrupole moment Q (Stone, IAEA, INDC(NDS)-0833, 2021). A site's number counts its element's sites in the structure's order.", "Spin–orbit coupling is left out, which can move the gradients at and beside Sb. In our tests it moved some heavy elements' by next to nothing, and Bi's in Bi₂Se₃ by over half.", "The remaining notes are on the crystal's structure and ground state.", "The gap of an oxide of Zn, Cd, In or tetravalent Sn in r²SCAN is often half the real one."], "caution": "Some of these results are doubtful; see the notes after them.", "values": {"sites": {"Zn": {"Vzz_1e21_V_per_m2": 1.94, "asymmetry": 0.49, "isotope": "67Zn", "quadrupole_coupling_size_MHz": 5.72, "highest_NQR_line_MHz": 1.65}, "Sb": {"Vzz_1e21_V_per_m2": -4.28, "asymmetry": 0.14, "Vzz_axis": "along c", "isotope": "121Sb", "quadrupole_coupling_size_MHz": 56.2, "highest_NQR_line_MHz": 16.8}, "O1": {"Vzz_1e21_V_per_m2": -11.4, "asymmetry": 0.69, "isotope": "17O", "quadrupole_coupling_size_MHz": 7.04, "highest_NQR_line_MHz": 1.96}, "O2": {"Vzz_1e21_V_per_m2": -11.5, "asymmetry": 0.95, "isotope": "17O", "quadrupole_coupling_size_MHz": 7.12, "highest_NQR_line_MHz": 1.9}}}, "structure": {"cell": {"a": 4.682, "c": 9.294}, "sites": [["Zn", "2a", 0, 0, 0], ["Sb", "4e", 0, 0, 0.3322], ["O", "4f", 0.3111, 0.3111, 0], ["O", "8j", 0.3007, 0.3007, 0.3267]], "relaxed_in": "r²SCAN", "starting_structure": "a measured one from the Crystallography Open Database"}, "ground_state": {"method": "r²SCAN", "program": "dft", "energy_above_hull_meV_per_atom": 0, "magnetic_order": "none"}, "notes_on_the_results": {"notes": ["By Löwdin's projections, Sb's p orbital along the axis of Vzz holds 0.58 electrons, and the two across it 0.58 each on average. These counts move charge from anions to cations, so they compare only between sites with like neighbours, and to about 0.03 electron. So small an imbalance says little about the gradient.", "Where the asymmetry is near 1, Vzz's sign and axis say little."]}, "run_times": {"this_property": ["r²SCAN single point with electric field gradients (18 atoms, 192 k-points): 14 s on 4 vCPUs (AMD EPYC).", "r²SCAN single point (18 atoms, 192 k-points): 8 s on 4 vCPUs (AMD EPYC).", "Together these used 88 vCPU-seconds."]}}